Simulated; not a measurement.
{"conductor": "Re (hcp)", "space_group": "P6_3/mmc (194)", "shape": "a free-standing (10-11) film with both faces ending in Re that, as cut, lies 0.35 Å above the next layer", "atoms_in_the_bare_cut's_repeat": "Re18", "nominal_thickness_nm_at_r²SCAN's_lattice": 1.9, "series": ["The (10-11) films of Re (hcp) with both faces ending in Re that, as cut, lies 0.35 Å above the next layer", "Conductors' bare films of about 1.8 nm in thickness"], "about": "The ballistic conductance counts the channels that are open along the current, with the atoms at rest. It's the most that this perfect periodic structure could pass, with ideal contacts, and isn't a resistivity: a real line conducts far less once it's longer than a mean free path, and roughness can scatter its surface's states most.", "method": "Plane-wave PAW DFT in VASP, in r²SCAN, PBEsol, RPBE and PBEsol+SOC, at 450 eV, with the datasets Re, about 15 Å of vacuum and no dipole correction. The structure is r²SCAN's, and in PBEsol and RPBE it's scaled evenly to that method's own bulk volume, without being relaxed again. PBEsol+SOC adds spin–orbit coupling to PBEsol's converged potential, without further self-consistency. The self-consistent run, which gives the work function, has a Gaussian smearing of 0.06 eV, and k-points that span 60 Å or more. In its fixed potential we took the bands and their slopes at 170 k-points in r²SCAN. Our own script then continued each level linearly across its cell of that mesh, found the chemical potential at 300 K, and averaged the number of open channels over the electrons' energies. The bulk's values are calculated likewise, along the same direction. The nominal thickness is that of a layer that holds the conductor's atoms at the bulk's mean volume for an atom. The excess energy is at 0 K, over as much of the bulk crystal as its atoms make. 1 fΩ m² is 10⁻¹⁵ Ω m², and one quantum is 77.5 µS.", "structure_found_by": "It's a flat cut through the crystal. It keeps r²SCAN's bulk lattice along its plane, in the shortest repeat. PBEsol relaxed all its atoms, both as cut and from a shaken start with no symmetry. The shaken one ended no lower, to within 7 meV, so r²SCAN then relaxed the other. Longer repeats and other packings weren't searched, so it needn't be the lowest form, and a real film might reconstruct or break up. r²SCAN's relaxation has 0.1 eV of smearing, and k-points that span 40 Å or more. With those it also tried a start with parallel moments and one with mixed signs. No moment of 0.1 μB stayed that lowers the cell by 3 meV, so the final runs start with no spin.", "tests": "Our sums gave free electrons' exact conductance within 1% in one, two and three dimensions, but they can miscount at a node or a small gap, usually upwards, unless the mesh there is very fine. Several metals' bulk conductances are within about 1% of those that a second code, our DFT code, gave by another method, and CoSi's and CuAl2's within 3%. A finer mesh moved most tested bulks' by at most about 1%. In seven films, of Cu, Ru, Mo, NiAl, MoP, CoSi and NbAs, a cutoff of 600 eV, 5 Å more vacuum, denser k-points or a finer mesh for the bands moved r²SCAN's conductance by at most 1.1%, its excess energy by 0.4% and its work function by 0.03 eV (0.7%). ", "lab_check": "The conductance hasn't been checked against measurements. The work functions missed our check, on 24 clean faces of ten elements, in films of 1.5 nm or more, against Derry, Kern and Worth's recommended values (as arXiv:1902.07811 quotes them). On average r²SCAN's were 0.28 eV (5.9%) off, PBEsol's 0.20 eV (4.2%) and RPBE's 0.41 eV (8.7%), mostly too low, where our mark was 5%. Their changes between faces were 38 to 43% off, against a mark of 35%, though about 89% had the right sign.", "results": {"r²SCAN": {"ballistic_conductance_along": {"[1-210]": {"in_quanta_of_2e2_over_h_per_nm_of_width": 23.2, "per_area_of_the_cross_section_per_fOhm_m2": 0.948, "the_bulk's_per_fOhm_m2": 1.11, "over_the_bulk's": 0.853, "quanta_with_the_chemical_potential_shifted_by_eV": {"-0.2": 24.3, "-0.1": 24.7, "+0.1": 23.3, "+0.2": 24.3}, "conductivity_over_the_bulk's_if_all_states_had_one_lifetime": 0.628}, "[11-2-3]": {"in_quanta_of_2e2_over_h_per_nm_of_width": 15.7, "per_area_of_the_cross_section_per_fOhm_m2": 0.643, "the_bulk's_per_fOhm_m2": 1.4, "over_the_bulk's": 0.461, "quanta_with_the_chemical_potential_shifted_by_eV": {"-0.2": 18.6, "-0.1": 18.4, "+0.1": 15.9, "+0.2": 16.7}, "conductivity_over_the_bulk's_if_all_states_had_one_lifetime": 0.213}}, "density_of_states_at_the_chemical_potential_per_eV_and_atom_of_the_conductor": 0.817, "the_bulk's_density_of_states": 0.708, "work_function_eV": 4.99, "excess_energy_eV_per_atom": 0.344, "excess_energy_per_nominal_surface_J_m2": 3.55}, "PBEsol": {"lengths_scaled_by": 0.9967, "ballistic_conductance_along": {"[1-210]": {"in_quanta_of_2e2_over_h_per_nm_of_width": 23.9, "per_area_of_the_cross_section_per_fOhm_m2": 0.981, "the_bulk's_per_fOhm_m2": 1.16, "over_the_bulk's": 0.848, "quanta_with_the_chemical_potential_shifted_by_eV": {"-0.2": 24.7, "-0.1": 24.9, "+0.1": 24.3, "+0.2": 25.4}, "conductivity_over_the_bulk's_if_all_states_had_one_lifetime": 0.634}, "[11-2-3]": {"in_quanta_of_2e2_over_h_per_nm_of_width": 16.5, "per_area_of_the_cross_section_per_fOhm_m2": 0.679, "the_bulk's_per_fOhm_m2": 1.43, "over_the_bulk's": 0.476, "quanta_with_the_chemical_potential_shifted_by_eV": {"-0.2": 18.8, "-0.1": 18.9, "+0.1": 16.5, "+0.2": 17.3}, "conductivity_over_the_bulk's_if_all_states_had_one_lifetime": 0.23}}, "density_of_states_at_the_chemical_potential_per_eV_and_atom_of_the_conductor": 0.849, "the_bulk's_density_of_states": 0.742, "work_function_eV": 5.05, "excess_energy_eV_per_atom": 0.357, "excess_energy_per_nominal_surface_J_m2": 3.71}, "RPBE": {"lengths_scaled_by": 1.0086, "ballistic_conductance_along": {"[1-210]": {"in_quanta_of_2e2_over_h_per_nm_of_width": 23.2, "per_area_of_the_cross_section_per_fOhm_m2": 0.942, "the_bulk's_per_fOhm_m2": 1.1, "over_the_bulk's": 0.856, "quanta_with_the_chemical_potential_shifted_by_eV": {"-0.2": 23.9, "-0.1": 24.5, "+0.1": 23.6, "+0.2": 24.5}, "conductivity_over_the_bulk's_if_all_states_had_one_lifetime": 0.631}, "[11-2-3]": {"in_quanta_of_2e2_over_h_per_nm_of_width": 16.1, "per_area_of_the_cross_section_per_fOhm_m2": 0.652, "the_bulk's_per_fOhm_m2": 1.38, "over_the_bulk's": 0.472, "quanta_with_the_chemical_potential_shifted_by_eV": {"-0.2": 18.4, "-0.1": 18.6, "+0.1": 16.1, "+0.2": 17.0}, "conductivity_over_the_bulk's_if_all_states_had_one_lifetime": 0.224}}, "density_of_states_at_the_chemical_potential_per_eV_and_atom_of_the_conductor": 0.895, "the_bulk's_density_of_states": 0.775, "work_function_eV": 4.79, "excess_energy_eV_per_atom": 0.309, "excess_energy_per_nominal_surface_J_m2": 3.13}, "PBEsol+SOC": {"lengths_scaled_by": 0.9967, "ballistic_conductance_along": {"[1-210]": {"in_quanta_of_2e2_over_h_per_nm_of_width": 20.0, "per_area_of_the_cross_section_per_fOhm_m2": 0.819, "the_bulk's_per_fOhm_m2": 0.973, "over_the_bulk's": 0.842, "quanta_with_the_chemical_potential_shifted_by_eV": {"-0.2": 20.5, "-0.1": 20.4, "+0.1": 20.7, "+0.2": 21.4}, "conductivity_over_the_bulk's_if_all_states_had_one_lifetime": 0.602}, "[11-2-3]": {"in_quanta_of_2e2_over_h_per_nm_of_width": 11.6, "per_area_of_the_cross_section_per_fOhm_m2": 0.477, "the_bulk's_per_fOhm_m2": 0.987, "over_the_bulk's": 0.483, "quanta_with_the_chemical_potential_shifted_by_eV": {"-0.2": 15.0, "-0.1": 13.7, "+0.1": 11.0, "+0.2": 12.4}, "conductivity_over_the_bulk's_if_all_states_had_one_lifetime": 0.19}}, "density_of_states_at_the_chemical_potential_per_eV_and_atom_of_the_conductor": 0.821, "the_bulk's_density_of_states": 0.667}}, "agreement_on_the_conductance_per_area": {"[1-210]": {"range_across_methods_as_percent_of_their_mean": 18, "it_is": "below the bulk's in every method"}, "[11-2-3]": {"range_across_methods_as_percent_of_their_mean": 33, "it_is": "below the bulk's in every method"}}, "inside_the_film": {"about": "In r²SCAN. The shares of the conductance along [1-210] weigh each state by its projections on the atoms' spheres, which favour d orbitals.", "layers": 18, "spacings_of_the_top_layers_in_the_bulk_and_here_A": [[0.351, 0.313], [1.755, 1.731], [0.351, 0.277]], "percent_of_the_conductance_by_layer_from_the_top": [["Re", 8.3], ["Re", 9.8], ["Re", 4.3], ["Re", 4.3], ["Re", 4.3], ["Re", 5.0], ["Re", 4.4], ["Re", 4.6], ["Re", 5.0], ["Re", 5.0], ["Re", 4.6], ["Re", 4.4], ["Re", 5.0], ["Re", 4.3], ["Re", 4.3], ["Re", 4.3], ["Re", 9.8], ["Re", 8.3]]}, "structure_in_r²SCAN": {"repeat_A": [[2.7583, 0.0, 0.0], [1.3791, 5.0611, 0.0]], "currents'_directions": {"[1-210]": [1.0, 0.0, 0.0], "[11-2-3]": [0.263, -0.965, 0.0]}, "atoms_A": [["Re", 4.137, 4.236, 7.581], ["Re", 2.758, 6.6, 7.895], ["Re", 2.758, 3.053, 9.625], ["Re", 4.137, 5.363, 9.902], ["Re", 2.758, 7.008, 11.72], ["Re", 2.758, 4.289, 12.055], ["Re", 4.137, 5.873, 13.832], ["Re", 4.137, 3.129, 14.145], ["Re", 2.758, 4.747, 15.929], ["Re", 4.137, 7.079, 16.271], ["Re", 4.137, 3.635, 18.055], ["Re", 2.758, 5.953, 18.368], ["Re", 4.137, 7.536, 20.145], ["Re", 4.137, 4.818, 20.48], ["Re", 2.758, 6.462, 22.298], ["Re", 2.758, 3.711, 22.575], ["Re", 4.137, 5.225, 24.305], ["Re", 1.379, 2.528, 24.619]]}, "run_times": ["r²SCAN relaxation of a bulk crystal, in VASP, 2 runs (2 atoms): 23 to 32 s each on 16 vCPUs (AMD EPYC).", "r²SCAN bands of a bulk crystal, in VASP (2 atoms): 216 s on 16 vCPUs (AMD EPYC).", "PBEsol relaxation of a bulk crystal, in VASP, 2 runs (2 atoms): 10 to 29 s each on 16 vCPUs (AMD EPYC).", "PBEsol bands of a bulk crystal, in VASP (2 atoms): 91 s on 16 vCPUs (Intel Xeon).", "RPBE relaxation of a bulk crystal, in VASP, 2 runs (2 atoms): 10 to 31 s each on 16 vCPUs (AMD EPYC, Intel Xeon).", "RPBE bands of a bulk crystal, in VASP (2 atoms): 67 s on 16 vCPUs (AMD EPYC).", "PBEsol bands with spin–orbit coupling of a bulk crystal, in VASP (2 atoms): 320 s on 16 vCPUs (Intel Xeon).", "PBEsol relaxation of a film, in VASP, 2 runs (18 atoms): 890 to 2,638 s each on 16 vCPUs (AMD EPYC).", "r²SCAN relaxation of a film, in VASP (18 atoms): 2,870 s on 16 vCPUs (AMD EPYC).", "r²SCAN single point of a film, in VASP, 2 runs (18 atoms): 2,084 to 2,123 s each on 16 vCPUs (AMD EPYC, Intel Xeon).", "r²SCAN bands of a film, in VASP (18 atoms): 4,161 s on 16 vCPUs (Intel Xeon).", "r²SCAN single point of a bulk crystal, in VASP (2 atoms): 334 s on 16 vCPUs (AMD EPYC).", "PBEsol bands of a film, in VASP (18 atoms): 3,035 s on 16 vCPUs (AMD EPYC).", "PBEsol single point of a bulk crystal, in VASP (2 atoms): 281 s on 16 vCPUs (AMD EPYC).", "RPBE bands of a film, in VASP (18 atoms): 2,469 s on 16 vCPUs (AMD EPYC).", "RPBE single point of a bulk crystal, in VASP (2 atoms): 279 s on 16 vCPUs (Intel Xeon).", "PBEsol bands with spin–orbit coupling of a film, in VASP (18 atoms): 9,939 s on 16 vCPUs (Intel Xeon)."]}